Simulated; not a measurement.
{"formula": "PNF2", "space_group": "Cmc2_1", "property": "point defect", "of": {"defect": "S on N's site"}, "method": {"name": "r²SCAN+rVV10 supercell at one k-point, searched from several starting structures in PBEsol, corrected for its size, and set against HSE06's band edges", "program": "VASP 6.6.1, with our DFT code for the band edges and the permittivity, and pydefect 0.10.1 for the correction"}, "notes": ["Charges from +1 to −1 were calculated, in a supercell of 64 atoms whose images lie 9.8 Å apart. There, at one mean-value k-point, away from Γ, VASP relaxed twelve defect structures with PBEsol, and then, with r²SCAN+rVV10, the best at each charge that the defect held. A relaxation stops, often at its first step in the second functional, once it is predicted to gain under 4 meV more in the first or 8 meV in the second, and that gain is counted. One that runs out of steps may have up to 50 meV left. The size correction (after Kumagai and Oba) uses a static permittivity of 2.6 to 4.9 by axis.", "Only the nearest neighbours are listed, so longer bonds may be left out.", "The remaining notes are on the crystal's structure and ground state.", "The gap of a halide in r²SCAN+rVV10 is typically 25 to 35% too narrow, by our tests."], "caution": "Some of these results are doubtful; see the notes after them.", "structure": {"cell": {"a": 8.373, "b": 5.143, "c": 4.907}, "sites": [["P", "4a", 0, 0.144, 0], ["N", "4a", 0, 0.0999, 0.3135], ["F", "8b", 0.1399, 0.3279, 0.9304]], "relaxed_in": "r²SCAN+rVV10", "starting_structure": "a calculated one from the Materials Project"}, "values": {"stable_charges": null, "transition_levels": null, "formation_energy_with_fermi_level_at_valence_band_top_eV": null, "formation_energy_with_fermi_level_in_mid_gap_eV": null}, "ground_state": {"method": "r²SCAN+rVV10", "program": "our DFT code", "energy_above_hull_meV_per_atom": 0, "magnetic_order": "none"}, "notes_on_the_results": {"notes": ["The band edges are HSE06's, by our DFT code, 7.7 eV apart. Aligned by the mean electrostatic potential, HSE06's valence-band top lies 0.71 eV below r²SCAN+rVV10's, and its conduction-band bottom 0.42 eV above r²SCAN+rVV10's, whose gap is 6.52 eV with the supercell's settings. Unless it is said below, a deep level stays put while those edges move, so its depth changes by that edge's shift.", "The defect's levels aren't settled, since at a charge of −1 the whole cell rearranged. Started from the same rearrangement, the perfect supercell gains nothing that matters in PBEsol, so the rearrangement is the defect's own, and reaches too far for this cell.", "The study goes on without counting those runs of the defect, so none of the numbers below is settled. That leaves no calculated state at a charge of −1, though one there may be stable. It may lie far lower, so any formation energy below may be far too high, and any charge beyond those that were calculated is a guess. As the Fermi level rises through the gap, the defect's charge goes from +1 to 0. (+1/0) lies 3.47 eV above the valence-band top and 4.19 eV below the conduction-band bottom. A missing state could only deepen the donor level.", "At a charge of +1, it has 2 P at 2.04 Å, where N had 2 P at 1.55 Å, and lies 0.6 Å off the site. At a charge of 0, with one unpaired electron and 73% of the atoms' spin on one P and one S, it has 1 P at 1.96 Å, where N had 2 P at 1.55 Å (of which 1 P is now 2.41 Å away), and lies 0.9 Å off the site, and one F atom has moved 0.8 Å away from the defect's site.", "Formation energy, not settled: 2.42 eV with the Fermi level in mid-gap (−1.05 eV at the valence-band top and 2.42 eV at the conduction-band bottom), under the conditions of growth that favour the defect most, with chemical potentials, counted from the elements at 0 K, of −0.41 eV for S and −1.03 eV for N, in equilibrium with N₂ gas at 1000 K and 1 bar, elemental P and solid PSF₃ (structure by analogy). Where the energy is below zero, the defect would form until it had moved the Fermi level.", "At a charge of +1 the defect can capture an electron from the conduction-band bottom, which frees 4.19 eV. Its luminescence isn't settled, since its levels aren't, so these numbers are only for information. The atoms then move, by 6.4 amu^½ Å in mass-weighted distance, and give 2.21 eV to phonons, so the emission peaks at 1.98 eV. Of that relaxation, 0.30 eV is the correction for the cell's size, mostly for the ions' polarisation beyond it. The motion and its forces are only those within the cell. By the forces that set off that motion, the phonons' mean energy is 53 meV, and so the Huang–Rhys factor is 42. That makes the band 0.80 eV wide at half its height in the cold, and 0.92 eV at 300 K. The two states' parabolas cross 0.44 eV up, which is the classical barrier to capture without light. Any error in HSE06's gap passes into these energies.", "At a charge of −1 at least one starting structure didn't settle, or rearranged the whole cell, and is left out.", "These further numbers aren't settled. A state at a charge of −1 isn't counted, since the whole cell rearranged. If it is counted, then by r²SCAN+rVV10's own states, at +1, 0 and −1, (0/−1) lies 3.79 eV above the valence-band top. The formation energy in mid-gap is then 2.38 eV, under the conditions of growth that favour the defect most."], "on_the_method": {"known_error": "Twenty donors' levels were 0.15 eV from measured ones on average, but the seven deeper than 0.1 eV were 0.4 off and the worst 1.4; formation energies were 0.5 eV off for Schottky and Frenkel pairs, nearly all in halides, and a like calculation of neutral oxygen vacancies was 0.8 eV off."}}, "run_times": {"this_property": ["Our DFT code, r²SCAN single point, 2 runs (8 atoms): 6 s (96 k-points) and 10 s (392 k-points) on 4 vCPUs (AMD EPYC).", "Our DFT code, r²SCAN single point with band energies, 2 runs (8 atoms, 96 k-points): 6 s (bands at 12 k-points) and 12 s (bands at 113 k-points) on 4 vCPUs (AMD EPYC).", "Our DFT code, HSE06 single point with band energies (8 atoms, 64 k-points, bands at 3 k-points): 26 s on 16 vCPUs (AMD EPYC).", "Our DFT code, r²SCAN single point with band energies (8 atoms, 180 k-points, bands at 4 k-points): 5 s on 4 vCPUs (AMD EPYC).", "Our DFT code, r²SCAN DFPT Γ-point phonons, permittivity and Born charges with their ground state (8 atoms, 96 k-points, further k-points of its own for the field's response): 13 s on 16 vCPUs (AMD EPYC).", "pydefect, finite-size charge corrections, 11 runs: 2 to 5 s each on 4 vCPUs (AMD EPYC), summing to 28 s.", "Its runs, timed or not, include those on the perfect crystal, and any on an element, but not those behind its hull of competing phases."]}}